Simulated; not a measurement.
{"formula": "Sr4InS5", "space_group": "I4", "property": "relaxed structure and formation energy", "method": {"name": "r²SCAN+rVV10", "program": "dft"}, "notes": ["A learned potential took the relaxation's first steps, and DFT finished it. No distortion of lower symmetry was looked for, except any that an order of spins or orbitals brings, so the crystal may be unstable against one.", "The hull is built from a list of measured and predicted phases of these elements, in the same method. Most of those were relaxed by a learned potential and then loosely by DFT, which in a few left the potential's cell as it was.", "The states at the Fermi level are averaged over about 0.1 eV.", "A label such as S1 counts that element's sites, in the structure's order.", "The formation energy is relative to fcc Sr (ferromagnetic in r²SCAN+rVV10, unlike the real metal; the moments lower that metal by about 8 meV per Sr atom), fcc In and orthorhombic S₈.", "Our list of phases has no other structure of this formula, so none was compared."], "values": {"formation_energy_eV_per_atom": -2.057, "energy_above_hull_meV_per_atom": 76, "cohesive_energy_eV_per_atom": 4.64, "band_gap_eV": 0.0, "states_at_fermi_level_per_eV_per_atom": 0.15, "unenhanced_sommerfeld_coefficient_mJ_per_K2_per_mol_of_atoms": 0.34, "density_g_per_cm3": 3.93, "volume_Å3_per_atom": 26.42, "magnetic_order": "none", "dimensions_of_bonding": 3, "is_polar": true, "nearest_neighbours_Å": {"In–S": 2.82, "Sr–S": 2.96}, "neighbours": {"Sr": "6 S at 2.96 to 3.03 Å [SrS₆ octahedron]", "In": "6 S (1 at 2.82, 4 at 2.96 and 1 at 3.10 Å) [InS₆ octahedron, uneven bonds]", "S1": "2 In at 2.82 and 3.10 Å and 4 Sr at 2.98 Å", "S2": "1 In at 2.96 Å and 5 Sr at 2.96 to 3.03 Å"}, "lowest_mixture_of_other_formulas": [{"formula": "SrS", "space_group": "Fm-3m", "share_of_atoms": 0.8, "formation_energy_eV_per_atom": -2.489, "structure_is_from": "the Materials Project"}, {"formula": "InS", "space_group": "Pnnm", "share_of_atoms": 0.2, "formation_energy_eV_per_atom": -0.706, "structure_is_from": "the Materials Project"}], "energy_above_that_mixture_meV_per_atom": 76}, "structure": {"cell": {"a": 9.449, "c": 5.918}, "sites": [["Sr", "8c", 0.1009, 0.2991, 0], ["In", "2a", 0, 0, 0.4922], ["S", "2a", 0, 0, 0.0164], ["S", "8c", 0.0983, 0.297, 0.5002]], "relaxed_in": "r²SCAN+rVV10", "before_relaxation": {"source": "a calculated one from the Alexandria database", "space_group": "I4", "cell": {"a": 9.544, "c": 5.961}, "sites": [["Sr", "8c", 0.1016, 0.2994, 0], ["In", "2a", 0, 0, 0.4919], ["S", "2a", 0, 0, 0.0129], ["S", "8c", 0.0989, 0.2984, 0.5001]]}}, "notes_on_the_results": {"notes": ["Through its 6 S, Sr shares edges with 9 Sr and 3 In, and corners with 5 Sr (Sr–S–Sr 176 to 179°) and 1 In. Through its 6 S, In shares edges with 12 Sr, and corners with 4 Sr and 2 In (In–S–In 180°).", "No lower state came from starting with parallel or opposed spins. The first, coarse run had moments, which died in the relaxation."], "on_the_method": {"known_error": "On compounds with a large volume per atom in our tests, it missed measured formation enthalpies by 0.06 eV per atom and volumes by 1.7% on average. Its competing phases and elements may have used any of our builds. Put on one zero, their energies agreed within 0.13 meV per atom in nine of ten, but about one magnetic run in fifty ended in another state."}}, "run_times": {"relaxation_and_ground_state": ["The learned potential PET-MAD, first guess at the structure, which DFT may not use (10 atoms): 11 s on 4 vCPUs (AMD EPYC).", "r²SCAN+rVV10 single point, 3 runs (10 atoms): from 12 s (160 k-points, light settings) to 14 s (32 k-points, spin-polarised) on 4 vCPUs (AMD EPYC), summing to 38 s.", "r²SCAN+rVV10 single point, 5 runs (spin-polarised, light settings): from 5 s (10 atoms, 160 k-points) to 32 s (20 atoms, 96 k-points) on 16 vCPUs (AMD EPYC), summing to 80 s.", "r²SCAN+rVV10 relaxation, 3 runs (10 atoms): from 11 s (320 k-points, 2 steps) to 21 s (160 k-points, spin-polarised, 6 steps) on 16 vCPUs (AMD EPYC), summing to 53 s.", "r²SCAN+rVV10 single point with band energies (10 atoms, 180 k-points, bands at 112 k-points): 17 s on 16 vCPUs (AMD EPYC).", "Together these used 43 vCPU-minutes."]}}